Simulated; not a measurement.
{"formula": "CuGaF6", "space_group": "R-3", "property": "effective masses", "method": {"name": "r²SCAN without spin–orbit coupling or phonons, as the bare bands' conductivity masses, averaged over each edge's carriers at 300 K", "program": "The DFT code and BoltzTraP2 26.3.1", "known_error": "We have no test on magnets or on bands as narrow as its electrons' and holes', whose masses depend strongly on the functional, and whose real carriers often hop as small polarons."}, "notes": ["A carrier's mass is the harmonic mean over directions.", "The distance to the next band is the least at one k-point, among the states within 0.1 eV of the edge.", "The moments are held in their order, which a real crystal may have lost at 300 K. Another order, even of nearly the same energy, can halve or double a heavy mass.", "Values are capped at 50 mₑ. A heavier mass is only rough, and the interpolation's noise can make it far too light.", "The remaining notes are on the crystal's structure and ground state.", "r²SCAN can choose the wrong magnetic order, or give one to a crystal that really has none."], "caution": "Some of these results are doubtful; see the notes after them.", "structure": {"cell": {"a": 4.853, "c": 13.079}, "sites": [["Cu", "3a", 0, 0, 0], ["Ga", "3b", 0, 0, 0.5], ["F", "18f", 0.0009, 0.3669, 0.7501]], "relaxed_in": "r²SCAN", "starting_structure": "a calculated one, made by putting other elements into a structure from the Materials Project or the Crystallography Open Database and relaxing it with the learned potential PET-OMat"}, "values": {"electron_mass_mₑ": 21, "electron_masses_by_direction_mₑ": {"in the ab plane": 15, "along c": "over 50"}, "electron_density_of_states_mass_mₑ": 24, "effective_density_of_conduction_states_at_300_K_per_cm3": 2.9e+21, "distance_to_the_next_conduction_band_of_its_spin_eV": 0.02, "hole_mass_mₑ": 13, "hole_masses_by_direction_mₑ": {"in the ab plane": 18, "along c": 8.2}, "hole_density_of_states_mass_mₑ": 19, "effective_density_of_valence_states_at_300_K_per_cm3": 2.1e+21, "distance_to_the_next_valence_band_of_its_spin_eV": 0.0}, "ground_state": {"method": "r²SCAN", "program": "dft", "energy_above_hull_meV_per_atom": 21, "magnetic_order": "antiferromagnetic"}, "notes_on_the_results": {"notes": ["Electrons: 14.8 mₑ in the ab plane and 170 along c, with a harmonic mean of 21.2. Their density-of-states mass, with all bands and valleys, is 23.7 mₑ. At the edge's own wavevector, the next band of its spin lies 0.14 eV higher. Among the states within 0.1 eV of the edge, that vertical distance falls to about 0.02 eV.", "The gap of these bands, 2.04 eV, is well under HSE06's, 3.90, but HSE06 can overstate the gaps of such compounds, so either may be the nearer.", "The magnetic cell is twice as large as the crystal's primitive cell. That folds the bands, so the next band can be the same one, brought from another wavevector.", "The remaining notes are on the crystal's structure and ground state.", "Without a U, the gap in r²SCAN of a compound with moments on an open d shell can be several times too narrow."]}, "run_times": {"this_property": ["r²SCAN single point with band energies, 4 runs (16 atoms, 256 k-points, spin-polarised): from 13 s (bands at 58 k-points) to 31 s (bands at 320 k-points) on 16 vCPUs (AMD EPYC), summing to 98 s.", "BoltzTraP2, band interpolation and Boltzmann transport (16 atoms, 20 bands, 309 irreducible k-points): 7 s on 4 vCPUs (AMD EPYC).", "Together these used 27 vCPU-minutes."]}}